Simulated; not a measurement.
{"formula": "NaYbS2", "space_group": "R-3m", "property": "the gap and the moments in HISS, a hybrid with two range separations", "method": {"name": "a middle-range hybrid, starting from the crystal as relaxed in r²SCAN", "program": "dft", "run_in": "HISS", "in_general": "HISS has exact exchange only at middle range (Lucero et al., 2012). Spin–orbit coupling and zero-point motion are left out. Allowing for those, in our tests it usually beat HSE06 in main-group semiconductors above 1.5 eV (tetrahedral ones mostly within 0.3), copper and silver halides, and wide-gap ionic crystals, though there it stays too narrow. Narrower gaps were too wide, and transition-metal oxides' by up to 3 eV. The DFT code gives the levels and the moments, and our own scripts find the band edges among them.", "caveats": ["The ground state's runs didn't search the filling of the open d or f shell, so a state of lower energy, perhaps with a gap, may have been missed.", "The authors of HISS fitted its three parameters partly to the band gaps of a small set of solids, and this crystal may have been among them."]}, "notes": ["The DFT code calculated the crystal as relaxed in r²SCAN, with no atom moved and in its magnetic order, in HISS, which has exact exchange only at middle range, on PBE: at most 36%, where two electrons are 0.8 Å apart, and none where they meet or are far apart."], "values": {"band_gap_by_HISS_in_eV": 2.93, "excess_of_the_least_direct_gap_over_the_band_gap_by_HISS_in_eV": 0}, "structure": {"cell": {"a": 3.95, "c": 19.53}, "sites": [["Na", "3a", 0, 0, 0], ["Yb", "3b", 0, 0, 0.5], ["S", "6c", 0, 0, 0.2415]], "relaxed_in": "r²SCAN", "starting_structure": "a measured one from the Crystallography Open Database"}, "notes_on_the_results": {"notes": ["Band gap (HISS): 2.93 eV, direct. That is in the zone of the magnetic cell, which is 4 times as large as the crystal's primitive cell and folds its bands.", "Band gap (r²SCAN): none, so it is a metal. The density of states at the Fermi level, averaged over about 0.1 eV, is 0.47 per eV per atom.", "Moments in HISS: Yb 0.98 (0.76 before) μB, with a net moment of 0.00 μB per formula unit."]}, "run_times": {"this_calculation": ["HISS single point with band energies, 2 runs (16 atoms, 48 k-points, spin-polarised): 28 min (bands at 5 k-points) and 30 min (bands at 7 k-points) on 16 vCPUs."]}}